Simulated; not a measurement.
{"series": "Knocking atoms off a rearranged form of amorphous SiO₂ with OH, then modified (added HCl: 6 in the cell, or 4.1 per nm²), along the normal", "what_changes": "the kicked atoms", "about": "These values are gathered from the members' own records, and the series may have further members that aren't given here. A pair of members is compared in the methods that have both. The methods disagree on it if two put it in opposite orders, each by more than any stated margin, and it's otherwise too close to tell if one is within that margin. Signs are counted likewise. A percentage is null where the mean size is within the margin. Agreement between methods doesn't show that they're right.", "quantities": [{"quantity": "the frozen removal energy, in eV", "methods_and_checks": ["In VASP, on few k-points. The energy to take the kicked atoms far away with every atom frozen, theirs and the slab's, as single points on the r²SCAN structure. The slab and the free atoms are each neutral, and each the lowest that a few starting spins led to. The other methods start from r²SCAN's electronic states, and only rVV10 has long-range dispersion. Nothing relaxes, so it's more than a desorption energy. It can't be measured."], "members": [{"member": "Si from atom 64, with 4 bonds to Cl and O", "r²SCAN": 18.55, "r²SCAN+rVV10": 18.67, "PBEsol": 18.67, "RPBE": 17.12, "HSE06": 18.65}, {"member": "SiCl₂ from atom 64, with 2 bonds to O", "note": "Its own record lists doubts.", "r²SCAN": 10.24, "r²SCAN+rVV10": 10.49, "PBEsol": 10.25, "RPBE": 9.07, "HSE06": 10.03}], "agreement": {"margin": 0.1, "all methods": {"on_each_member's_sign": {"agree": 2, "disagree": 0}, "on_each_pair's_order": {"agree": 1, "disagree": 0}}, "r²SCAN+rVV10 against r²SCAN": {"on_each_member's_sign": {"agree": 2, "disagree": 0}, "on_each_pair's_order": {"agree": 1, "disagree": 0}, "mean_difference": 0.185, "mean_absolute_difference_as_percent_of_the_mean_size": 1.3, "mean_absolute_difference_in_changes_between_members_as_percent_of_their_mean_size": 1.6}, "PBEsol against r²SCAN": {"on_each_member's_sign": {"agree": 2, "disagree": 0}, "on_each_pair's_order": {"agree": 1, "disagree": 0}, "mean_difference": 0.065, "mean_absolute_difference_as_percent_of_the_mean_size": 0.5, "mean_absolute_difference_in_changes_between_members_as_percent_of_their_mean_size": 1.3}, "RPBE against r²SCAN": {"on_each_member's_sign": {"agree": 2, "disagree": 0}, "on_each_pair's_order": {"agree": 1, "disagree": 0}, "mean_difference": -1.3, "mean_absolute_difference_as_percent_of_the_mean_size": 9.0, "mean_absolute_difference_in_changes_between_members_as_percent_of_their_mean_size": 3.1}, "HSE06 against r²SCAN": {"on_each_member's_sign": {"agree": 2, "disagree": 0}, "on_each_pair's_order": {"agree": 1, "disagree": 0}, "mean_difference": -0.055, "mean_absolute_difference_as_percent_of_the_mean_size": 1.1, "mean_absolute_difference_in_changes_between_members_as_percent_of_their_mean_size": 3.7}}}]}